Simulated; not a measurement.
{"formula": "HfTe", "space_group": "P-6m2", "property": "electric field gradients and quadrupole couplings", "method": {"name": "r²SCAN", "program": "dft", "known_error": "In our tests on 74 crystals, 83 quadrupole couplings of various elements lay typically 10% from the measured ones, and within 25% four times in five, though small ones can be far off."}, "notes": ["The gradients are for atoms at rest. Vzz is the tensor's principal value of largest size. A coupling is the size of eQVzz/h, for the isotope's tabulated quadrupole moment Q (Stone, IAEA, INDC(NDS)-0833, 2021).", "Spin–orbit coupling is left out, which can move the gradients at and beside Hf and Te. In our tests it moved some heavy elements' by next to nothing, and Bi's in Bi₂Se₃ by over half."], "caution": "Some of these results are doubtful; see the notes after them.", "structure": {"cell": {"a": 3.75, "c": 3.851}, "sites": [["Hf", "1a", 0, 0, 0], ["Te", "1d", "1/3", "2/3", 0.5]], "relaxed_in": "r²SCAN", "starting_structure": "a calculated one from the Alexandria database"}, "values": {"sites": {"Hf": {"Vzz_1e21_V_per_m2": 3.47, "asymmetry": 0.0, "Vzz_axis": "along c", "isotope": "177Hf", "quadrupole_coupling_size_MHz": 282, "highest_NQR_line_MHz": 60.5}, "Te": {"Vzz_1e21_V_per_m2": 4.9, "asymmetry": 0.0}}}, "ground_state": {"method": "r²SCAN", "program": "dft", "energy_above_hull_meV_per_atom": 42, "magnetic_order": "none"}, "notes_on_the_results": {"notes": ["At Te, a coarser mesh of k-points may change the gradient by up to a quarter, or by 0.04 × 10²¹ V/m² where it is small.", "The remaining notes are on the crystal's structure and ground state.", "Another structure of this formula, one from Alexandria in space group P4/nmm, lies 14 meV per atom below the crystal.", "Spin–orbit coupling takes the ground state's density of states at the Fermi level from 0.09 to 0.11 per eV per atom."]}, "run_times": {"this_property": ["r²SCAN single point with electric field gradients, 2 runs (2 atoms): 17 s (10,164 k-points) and 34 s (26,100 k-points) on 4 vCPUs (AMD EPYC)."]}}